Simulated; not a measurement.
{"material": "HfO2 with Bi on 6.25% of the cation sites and compensating vacancies on 1.56% of the O sites, stress-free", "wanted": "its permittivity, stiffness and piezoelectric constants", "series": ["HfO2 with 2 X on cation sites and 1 anion vacancy, in a cell of 32 formula units, stress-free: the element X changes", "Fluorite oxides with 2 Bi on cation sites and 1 anion vacancy, in a cell of 32 formula units, stress-free: the host changes", "HfO2 with 2n Bi on cation sites and n anion vacancies, in a cell of 32 formula units, stress-free: the number n changes"], "method": "Plane-wave PAW DFT in our DFT code, at 0 K, in a neutral periodic cell of 32 formula units, Hf30Bi2O63, with a smooth cutoff centred at 570 eV (510 in HSE06). Structures were searched with the learned potential PET-MAD, and relaxed on the forces of r²SCAN+rVV10. The cations are in one fixed quasi-random arrangement. Vacancies and guest anions are on the lowest sites that a search of each stress-free phase found. The search for the tetragonal phase leans against forms in which Hf and Zr lose their eighth bond, so such a form can lie lower. The cell's edges are relaxed and its angles held, but for the monoclinic one. Values in r²SCAN, PBEsol, LDA and HSE06 are each relaxed again in that functional, on its own lattice. Gaps are between the last filled and the first empty level on four k-points that include Γ, after a search for lower electronic states. Optical permittivities and Born charges are by perturbation theory, on k-points that our DFT code refines. The ions' harmonic response, the stiffness and the Berry phases are by finite differences on the k-point (¼, ¼, ¼), and in HSE06 on those four points.", "definitions": "Permittivities are relative and at fixed strain, stiffnesses are at fixed field, and piezoelectric constants are the proper ones. All are those of one domain, with no part from moving walls, hopping defects or a change of phase. Axes 1, 2 and 3 are x, y and z, which lie along or near each cell's a, b and c. In the polar phase a is the long axis, and c points along the polarisation as counted from the fluorite structure. The tetragonal phase has a cell like the fluorite's, and its fourfold axis is that of its largest shift, which is usually a. d33f is along c, with the plane across it clamped. A mean is a third of the trace. The effective polar frequency is that at which one vibration with all the Born charges' strength would give the ions' part of the permittivity. The shifts are means along axis 3, for a field or a strain along it, and linearity is tested only there. Coordinations are Hoppe's effective ones.", "known_errors": ["Mean errors of r²SCAN+rVV10 against measurements at room temperature, with marks that were set beforehand: monoclinic and polar fluorites' static permittivity, 17% on 4 values (mark 25%); bulk yttria-stabilised zirconia's static permittivity, 21% on 4 values (mark 20%) and 44% on 1 change with doping, which misses; doped tetragonal and cubic films' static permittivity, 41% on 6 values (mark 25%), which misses; yttria-stabilised zirconia's optical permittivity, 9% on 1 value (mark 10%).", "For HfO2 and its alloys alone, the sizes were off by these amounts: static permittivity −31 to +145% (8 values).", "For ZrO2 and its alloys alone, the sizes were off by these amounts: static permittivity −11 to +27% (6 values); optical permittivity +9% (1 value).", "Laboratories differ by up to about half on these permittivities. Stiffnesses, piezoelectric constants, strained films and uncompensated vacancies weren't checked against measurements.", "Against denser k-meshes, in one or two doped cells, the semilocal permittivities, stiffnesses and e33 moved by 0.2% at most, and the shears' e by under 2%, but the one k-point splits tetragonal HfO2's two equal principal values by up to 6%.", "In 16 polar cells VASP, along our DFT code's patterns of shifts, differed on average by 2.9% in the ions' part of ε33, 3.7% in e33 and 0.6% in C33.", "In 3 doped hafnias, the standard deviation between two or three quasi-random arrangements was 0 to 2% in the monoclinic phase's mean static permittivity, 1 to 5% in the polar one's, 18 to 39% in the tetragonal one's and 7 to 43% in e33.", "In 5 doped zirconias, the standard deviation between two or three quasi-random arrangements was 0 to 1% in the monoclinic phase's mean static permittivity, 1 to 10% in the polar one's, 2 to 7% in the tetragonal one's and 3 to 32% in e33."], "phases": {"polar orthorhombic (Pca2₁)": {"mean_static_permittivity": {"r²SCAN+rVV10": 22.0, "r²SCAN": 22.8, "PBEsol": 23.4, "LDA": 22.1, "HSE06": 22.0}, "static_permittivity_11_22_33": {"r²SCAN+rVV10": [19.8, 23.1, 23.2], "r²SCAN": [20.3, 24.0, 24.0], "PBEsol": [21.0, 25.0, 24.2], "LDA": [20.0, 23.7, 22.8], "HSE06": [19.7, 23.0, 23.4]}, "mean_optical_permittivity": {"r²SCAN+rVV10": 4.84, "r²SCAN": 4.81, "PBEsol": 5.26, "LDA": 5.29, "HSE06": 4.51}, "e33_C_per_m2": {"r²SCAN+rVV10": -1.33, "r²SCAN": -1.24, "PBEsol": -1.28, "LDA": -1.4, "HSE06": -1.27}, "e31_C_per_m2": {"r²SCAN+rVV10": -1.74, "r²SCAN": -2.03, "PBEsol": -1.69, "LDA": -1.4, "HSE06": -2.08}, "e32_C_per_m2": {"r²SCAN+rVV10": -1.52, "r²SCAN": -1.54, "PBEsol": -1.47, "LDA": -1.43, "HSE06": -1.51}, "e15_C_per_m2": {"r²SCAN+rVV10": -0.3, "r²SCAN": -0.38, "PBEsol": -0.29, "LDA": -0.21, "HSE06": -0.4}, "e24_C_per_m2": {"r²SCAN+rVV10": 0.58, "r²SCAN": 0.56, "PBEsol": 0.62, "LDA": 0.66, "HSE06": 0.47}, "d33_pm_per_V": {"r²SCAN+rVV10": -1.8, "r²SCAN": -1.3, "PBEsol": -1.8, "LDA": -2.3, "HSE06": -1.5}, "d31_pm_per_V": {"r²SCAN+rVV10": -3.3, "r²SCAN": -4.8, "PBEsol": -3.4, "LDA": -2.0, "HSE06": -5.1}, "d32_pm_per_V": {"r²SCAN+rVV10": -2.1, "r²SCAN": -2.0, "PBEsol": -2.2, "LDA": -2.1, "HSE06": -1.8}, "d15_pm_per_V": {"r²SCAN+rVV10": -3.4, "r²SCAN": -4.7, "PBEsol": -3.6, "LDA": -2.3, "HSE06": -5.1}, "d24_pm_per_V": {"r²SCAN+rVV10": 6.3, "r²SCAN": 6.2, "PBEsol": 7.3, "LDA": 7.3, "HSE06": 5.1}, "d33f_pm_per_V": {"r²SCAN+rVV10": -3.53, "r²SCAN": -3.27, "PBEsol": -3.55, "LDA": -3.73, "HSE06": -3.32}, "C11_C22_C33_GPa": {"r²SCAN+rVV10": [371, 380, 380], "r²SCAN": [344, 378, 381], "PBEsol": [353, 362, 363], "LDA": [391, 381, 376], "HSE06": [336, 383, 385]}, "C23_C13_C12_GPa": {"r²SCAN+rVV10": [127, 111, 143], "r²SCAN": [125, 101, 131], "PBEsol": [123, 110, 138], "LDA": [132, 126, 157], "HSE06": [125, 96, 128]}, "C44_C55_C66_GPa": {"r²SCAN+rVV10": [93, 88, 124], "r²SCAN": [91, 81, 119], "PBEsol": [85, 81, 116], "LDA": [90, 90, 126], "HSE06": [93, 79, 118]}, "Hill_bulk_and_shear_moduli_GPa": {"r²SCAN+rVV10": [210, 109], "r²SCAN": [202, 106], "PBEsol": [202, 102], "LDA": [220, 109], "HSE06": [199, 106]}, "gap_eV": {"r²SCAN+rVV10": 2.93, "r²SCAN": 3.03, "PBEsol": 2.59, "LDA": 2.51, "HSE06": 3.83}, "lattice_constants_A": {"r²SCAN+rVV10": [5.265, 5.034, 5.077], "r²SCAN": [5.282, 5.047, 5.093], "PBEsol": [5.262, 5.035, 5.076], "LDA": [5.214, 4.994, 5.032], "HSE06": [5.281, 5.052, 5.095]}, "what_explains_them_in_r²SCAN+rVV10": {"volume_per_cation_site_A3": 33.64, "density_g_per_cm3": 10.46, "by_element": {"Bi": {"coordination": 6.1, "bond_A": 2.302, "bader_charge_e": 1.99, "mean_born_charge_e": 4.59, "shift_against_O_pm_per_MV_per_cm": 0.97, "shift_against_O_pm_per_percent_of_strain": -1.78}, "Hf": {"coordination": 6.7, "bond_A": 2.13, "bader_charge_e": 2.73, "mean_born_charge_e": 5.21, "shift_against_O_pm_per_MV_per_cm": 0.73, "shift_against_O_pm_per_percent_of_strain": -0.98}, "O": {"coordination": 3.4, "bond_A": 2.134, "bader_charge_e": -1.36, "mean_born_charge_e": -2.63}}, "largest_shear_stress_that_the_held_shape_leaves_GPa": 0.2, "anions'_mean_polar_shift_A": 0.275, "vacancies'_and_guest_anions'_sites": [{"what": "anion vacancy", "bonded_sites": ["Bi", "Hf", "Hf"], "nearest_dopant_A": 2.0}], "effective_polar_frequency_per_cm": 301, "ions'_part_of_the_permittivity_33": {"linear": 18.4, "between fields of ±1 MV/cm": 18.4}, "with_the_ions_clamped": {"e33_C_per_m2": 0.63, "C33_GPa": 436}, "ions'_part_of_e33_C_per_m2": {"linear": -1.96, "between strains of ±0.5%": -1.97}}, "second_code": {"method": "VASP 6.6.1, in r²SCAN+rVV10 at 600 eV on a shifted 2×2×2 k-mesh, from its own forces, stresses and Berry phases at our DFT code's structure, with the ions free only along our DFT code's patterns of shifts", "ions'_part_of_the_permittivity_33": {"our DFT code": 18.37, "VASP": 17.82}, "e33_C_per_m2": {"our DFT code": -1.33, "VASP": -1.38}, "C33_GPa": {"our DFT code": 380, "VASP": 383}}}, "tetragonal (P4₂/nmc)": {"not_found": "It relaxed to a structure nearer to the polar phase. It ended 0.10 Å rms from the pure polar phase, with 0 atoms over 0.7 Å from its sites, and 7% of the way to the antipolar phase."}, "monoclinic (P2₁/c)": {"mean_static_permittivity": {"r²SCAN+rVV10": 18.2, "r²SCAN": 18.5, "PBEsol": 19.1, "LDA": 18.3, "HSE06": 17.8}, "static_permittivity's_principal_values": {"r²SCAN+rVV10": [15.1, 19.1, 20.2], "r²SCAN": [15.6, 19.5, 20.6], "PBEsol": [15.9, 20.0, 21.3], "LDA": [15.2, 19.1, 20.5], "HSE06": [15.3, 18.6, 19.6]}, "mean_optical_permittivity": {"r²SCAN+rVV10": 4.7, "r²SCAN": 4.65, "PBEsol": 5.08, "LDA": 5.12, "HSE06": 4.35}, "Hill_bulk_and_shear_moduli_GPa": {"r²SCAN+rVV10": [169, 97]}, "gap_eV": {"r²SCAN+rVV10": 2.82, "r²SCAN": 2.89, "PBEsol": 2.47, "LDA": 2.4, "HSE06": 3.69}, "lattice_constants_A": {"r²SCAN+rVV10": [5.269, 5.103, 5.221], "r²SCAN": [5.309, 5.13, 5.22], "PBEsol": [5.287, 5.113, 5.213], "LDA": [5.227, 5.063, 5.177], "HSE06": [5.321, 5.146, 5.211]}, "what_explains_them_in_r²SCAN+rVV10": {"angles_deg": [90.0, 90.0, 98.9], "volume_per_cation_site_A3": 34.68, "density_g_per_cm3": 10.147, "by_element": {"Bi": {"coordination": 5.9, "bond_A": 2.286, "bader_charge_e": 1.99, "mean_born_charge_e": 4.52, "shift_against_O_pm_per_MV_per_cm": 0.66}, "Hf": {"coordination": 6.7, "bond_A": 2.127, "bader_charge_e": 2.72, "mean_born_charge_e": 5.15, "shift_against_O_pm_per_MV_per_cm": 0.52}, "O": {"coordination": 3.4, "bond_A": 2.132, "bader_charge_e": -1.36, "mean_born_charge_e": -2.59}}, "vacancies'_and_guest_anions'_sites": [{"what": "anion vacancy", "bonded_sites": ["Bi", "Hf", "Hf"], "nearest_dopant_A": 2.1}], "effective_polar_frequency_per_cm": 335, "ions'_part_of_the_permittivity_33": {"linear": 14.3, "between fields of ±1 MV/cm": 14.3}}}}, "changes": {"from": "HfO2, stress-free", "the polar phase's mean static permittivity": {"r²SCAN+rVV10": 1.1, "r²SCAN": 1.2, "PBEsol": 1.1, "LDA": 1.0, "HSE06": 1.2, "methods_agree_on_the_sign": "yes"}, "the polar phase's e33, in C/m²": {"r²SCAN+rVV10": 0.07, "r²SCAN": 0.03, "PBEsol": 0.06, "LDA": 0.07, "HSE06": 0.03, "methods_agree_on_the_sign": "yes"}, "the polar phase's d33 with its plane clamped, in pm/V": {"r²SCAN+rVV10": -0.11, "r²SCAN": -0.17, "PBEsol": -0.13, "LDA": -0.09, "HSE06": -0.21, "methods_agree_on_the_sign": "yes"}, "the monoclinic phase's mean static permittivity": {"r²SCAN+rVV10": 0.9, "r²SCAN": 0.9, "PBEsol": 0.9, "LDA": 0.8, "HSE06": 0.8, "methods_agree_on_the_sign": "yes"}}, "r²SCAN+rVV10_structure_of_the_polar_phase": {"cell_A": [[10.529, 0.0, 0.0], [0.0, 10.068, 0.0], [0.0, 0.0, 10.154]], "fractional_positions": {"Bi": "0.9877 0.0003 0.9962; 0.7638 0.5024 0.7470", "Hf": "0.9837 0.9910 0.5009; 0.0199 0.7558 0.7481; 0.0192 0.7575 0.2485; 0.9861 0.4885 0.0012; 0.9857 0.4917 0.4972; 0.0162 0.2602 0.7498; 0.0169 0.2612 0.2536; 0.7645 0.9837 0.7461; 0.7663 0.9934 0.2541; 0.7386 0.7639 0.0172; 0.7340 0.7616 0.4944; 0.7676 0.4901 0.2505; 0.7309 0.2580 0.0015; 0.7330 0.2561 0.4999; 0.4846 0.9901 0.9979; 0.4818 0.9937 0.4969; 0.4997 0.7623 0.7406; 0.5152 0.7577 0.2479; 0.4852 0.4881 0.0034; 0.4853 0.4881 0.5028; 0.5145 0.2533 0.7514; 0.5168 0.2582 0.2513; 0.2619 0.9913 0.7505; 0.2672 0.9911 0.2490; 0.2364 0.7549 0.9991; 0.2321 0.7581 0.4973; 0.2679 0.4876 0.7498; 0.2687 0.4910 0.2525; 0.2352 0.2617 0.0036; 0.2335 0.2574 0.4999", "O": "0.8544 0.8344 0.8665; 0.8838 0.8510 0.6234; 0.8681 0.8575 0.3780; 0.8724 0.8434 0.1372; 0.9507 0.5846 0.8175; 0.8208 0.5927 0.5507; 0.9373 0.5863 0.3126; 0.8134 0.5842 0.0587; 0.8699 0.3450 0.8788; 0.8813 0.3595 0.6269; 0.8668 0.3547 0.3778; 0.8835 0.3572 0.1291; 0.9293 0.0860 0.7964; 0.8115 0.0842 0.5640; 0.9344 0.0908 0.3195; 0.8061 0.0939 0.0802; 0.6146 0.8621 0.8737; 0.6285 0.8918 0.6242; 0.6142 0.8930 0.3748; 0.6312 0.8996 0.1263; 0.5755 0.6529 0.5806; 0.6860 0.6632 0.3140; 0.5713 0.6569 0.0690; 0.6064 0.3777 0.8832; 0.6288 0.3843 0.6241; 0.6184 0.3963 0.3760; 0.6334 0.3934 0.1285; 0.6776 0.1439 0.8276; 0.5657 0.1559 0.5710; 0.6805 0.1600 0.3236; 0.5607 0.1592 0.0732; 0.3650 0.8545 0.8721; 0.3788 0.8572 0.6204; 0.3655 0.8543 0.3721; 0.3889 0.8549 0.1213; 0.4501 0.5878 0.8216; 0.3231 0.5935 0.5742; 0.4363 0.5905 0.3238; 0.3208 0.5896 0.0731; 0.3647 0.3556 0.8752; 0.3831 0.3531 0.6258; 0.3683 0.3554 0.3773; 0.3830 0.3537 0.1274; 0.4317 0.0844 0.8182; 0.3147 0.0900 0.5700; 0.4333 0.0901 0.3207; 0.3155 0.0864 0.0671; 0.1252 0.8836 0.8665; 0.1327 0.8954 0.6212; 0.1157 0.8943 0.3751; 0.1456 0.8817 0.1318; 0.1928 0.6554 0.8182; 0.0698 0.6584 0.5685; 0.1842 0.6570 0.3225; 0.0658 0.6605 0.0664; 0.1192 0.3919 0.8772; 0.1346 0.3946 0.6268; 0.1191 0.3946 0.3769; 0.1359 0.4029 0.1280; 0.1784 0.1556 0.8252; 0.0640 0.1641 0.5668; 0.1851 0.1596 0.3206; 0.0708 0.1781 0.0765"}}, "run_times": ["one phase's search with PET-MAD, and its r²SCAN+rVV10 relaxations in our DFT code, 6 runs (95 atoms): 382 to 3,467 s each on 8 vCPUs (AMD EPYC).", "r²SCAN+rVV10 relaxations and responses to fields and strains, for 3 phases, in our DFT code (95 atoms): 6,544 s on 16 vCPUs (Intel Xeon).", "the phases relaxed again in r²SCAN, in our DFT code, with steps from PET-MAD (95 atoms): 389 s on 8 vCPUs (AMD EPYC).", "r²SCAN relaxations and responses to fields and strains, for 2 phases, in our DFT code (95 atoms): 2,034 s on 16 vCPUs (AMD EPYC).", "the phases relaxed again in PBEsol, in our DFT code, with steps from PET-MAD (95 atoms): 181 s on 8 vCPUs (AMD EPYC).", "PBEsol relaxations and responses to fields and strains, for 3 phases, in our DFT code (95 atoms): 1,301 s on 16 vCPUs (AMD EPYC).", "the phases relaxed again in LDA, in our DFT code, with steps from PET-MAD (95 atoms): 258 s on 8 vCPUs (AMD EPYC).", "LDA relaxations and responses to fields and strains, for 3 phases, in our DFT code (95 atoms): 1,301 s on 16 vCPUs (AMD EPYC).", "HSE06 relaxations and responses to fields and strains, for 3 phases, in our DFT code (95 atoms): 534 s on one H200."]}